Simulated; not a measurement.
{"formula": "TlMgPuCl6", "space_group": "P-31c", "property": "Bader charges", "method": {"name": "r²SCAN+U (U = 1 eV on Pu), with Bader's analysis of the density", "program": "our DFT code", "known_error": "In our tests on over 100 crystals, our DFT code's and VASP's mean charges of an element differed by 0.01 e in the median, and by about 0.3 e at most, in perchlorates, where our DFT code's match a calculation with all the electrons."}, "notes": ["A Bader charge is not an oxidation state: in a salt it's usually smaller, and in an alloy it also counts how the atoms share the space.", "Our own script averages the atoms' charges, and gives any maximum of the density on a bond between two like atoms of a non-metal or metalloid to those atoms.", "The values leave out spin–orbit coupling.", "The remaining notes are on the crystal's structure and ground state.", "With spin–orbit coupling a gap in r²SCAN+U is usually too narrow, so it needn't be nearer the real one than the gap without.", "r²SCAN+U can choose the wrong magnetic order, or give one to a crystal that really has none."], "caution": "The crystal's structure or ground state is in some doubt; see the notes after the results.", "values": {"mean_charges_e": {"Tl": 0.81, "Mg": 1.74, "Pu": 2.07, "Cl": -0.77}, "mean_basin_volumes_Å3": {"Tl": 34.4, "Mg": 5.6, "Pu": 20.8, "Cl": 34.7}}, "structure": {"cell": {"a": 6.893, "c": 13.678}, "sites": [["Tl", "2b", 0, 0, 0], ["Mg", "2c", "1/3", "2/3", 0.25], ["Pu", "2d", "2/3", "1/3", 0.25], ["Cl", "12i", 0.024, 0.3819, 0.1431]], "relaxed_in": "r²SCAN+U (U = 1 eV on Pu)", "starting_structure": "a calculated one from the Alexandria database"}, "ground_state": {"method": "r²SCAN+U", "program": "our DFT code", "energy_above_hull_meV_per_atom": 36, "magnetic_order": "ferromagnetic", "kind_of_order_is_decided_in_this_method": false}, "notes_on_the_results": {"notes": ["The basins leave out 5% of the cell, where the density is under 0.001 electrons per bohr³.", "The remaining notes are on the crystal's structure and ground state.", "The ground state's moments on plutonium are the spins alone, without the orbital moments that spin–orbit coupling brings. The real moments on plutonium, and their order, may be quite different, or they may vanish.", "The magnetic order is undecided, since the lowest states are too close to rank with confidence.", "An order of the f orbitals shifts atoms by up to 0.02 Å, which is averaged out in the structure that is given."]}, "run_times": {"this_property": ["Our DFT code, r²SCAN+U single point with Bader charges (18 atoms, 75 k-points, spin-polarised): 2.9 min on 16 vCPUs (Intel Xeon)."]}}